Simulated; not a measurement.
{"formula": "SiAs", "space_group": "C2/m", "property": "relaxed structure and formation energy", "method": {"name": "r²SCAN+rVV10", "program": "dft", "known_error": "On layered crystals in our tests, it missed measured formation enthalpies by 0.08 eV per atom and volumes by 1.9% on average. Its competing phases and elements may have used any of our builds. Put on one zero, their energies agreed within 0.13 meV per atom in nine of ten, but about one magnetic run in fifty ended in another state."}, "notes": ["A learned potential took the relaxation's first steps, and DFT finished it. No distortion of lower symmetry was looked for, except any that an order of spins or orbitals brings, so the crystal may be unstable against one.", "The hull is built from a list of measured and predicted phases of these elements, in the same method. Most of those were relaxed by a learned potential and then loosely by DFT, which in a few left the potential's cell as it was.", "A label such as Si1 counts that element's sites, in the structure's order.", "The gap in r²SCAN+rVV10 is typically 20 to 30% too narrow, by our tests."], "structure": {"cell": {"a": 16.235, "b": 3.67, "c": 9.63, "beta": 107.04}, "sites": [["Si", "4i", 0.0665, 0, 0.0901], ["Si", "4i", 0.2629, 0, 0.7063], ["Si", "4i", 0.368, 0, 0.5853], ["As", "4i", 0.0383, 0, 0.322], ["As", "4i", 0.3342, 0, 0.3282], ["As", "4i", 0.3496, 0, 0.9524]], "relaxed_in": "r²SCAN+rVV10", "before_relaxation": {"source": "a calculated one from the Open Quantum Materials Database", "space_group": "C2/m", "cell": {"a": 16.875, "b": 3.701, "c": 9.911, "beta": 109.14}, "sites": [["Si", "4i", 0.0659, 0, 0.0911], ["Si", "4i", 0.2652, 0, 0.704], ["Si", "4i", 0.3658, 0, 0.5872], ["As", "4i", 0.0408, 0, 0.3192], ["As", "4i", 0.3307, 0, 0.3316], ["As", "4i", 0.3526, 0, 0.9499]]}}, "values": {"formation_energy_eV_per_atom": -0.113, "energy_above_hull_meV_per_atom": 0, "cohesive_energy_eV_per_atom": 4.05, "band_gap_eV": 1.16, "gap_is_direct": false, "least_direct_gap_eV": 1.31, "density_g_per_cm3": 3.74, "volume_Å3_per_atom": 22.86, "magnetic_order": "none", "dimensions_of_bonding": 2, "is_polar": false, "nearest_neighbours_Å": {"Si–Si": 2.33, "Si–As": 2.37}, "neighbours": {"Si1": "1 Si at 2.34 Å and 3 As (2 at 2.39 and 1 at 2.41 Å) [SiAs₃, with angles of 100 and 116°]", "Si2": "1 Si at 2.33 Å and 3 As at 2.38 Å [SiAs₃, with angles of 101 and 108°]", "Si3": "1 Si at 2.33 Å and 3 As (1 at 2.37 and 2 at 2.38 Å) [SiAs₃, with angles of 101 and 109°]", "As1": "3 Si (2 at 2.38 and 1 at 2.41 Å)", "As2": "3 Si (1 at 2.37 and 2 at 2.38 Å)", "As3": "3 Si (1 at 2.38 and 2 at 2.39 Å)"}, "lowest_mixture_of_other_formulas": [{"formula": "SiAs2", "space_group": "Pbam", "share_of_atoms": 0.75, "formation_energy_eV_per_atom": -0.104, "structure_is_from": "the Materials Project"}, {"formula": "Si", "share_of_atoms": 0.25}], "energy_above_that_mixture_meV_per_atom": -35}, "measured": ["Measured: band gap 1.45 eV (powder, diffuse reflectance).", "Measured: density 3.76 g/cm³."], "notes_on_the_results": {"notes": ["Through its 3 As, each Si shares corners with 6 Si (Si–As–Si 92 to 101°).", "The strongest bonds, judged by their lengths, form layers, and the shortest contact between those is As–As at 3.70 Å.", "The formation energy is relative to diamond Si and grey As.", "Another structure of this formula, one built by analogy with a form of SiP, in space group Cmc2_1, is level with the crystal, and has nearly the same volume.", "No moments survive from a start with parallel spins.", "The band gap is indirect, from a point near k = (1.02, 0.07, −0.07) to a point near k = (0.09, 0.34, −0.5). The least direct gap lies at the zone-boundary point k = (1, 0, −0.5). Here k is in the reciprocal axes of the conventional cell."]}, "run_times": {"relaxation_and_ground_state": ["r²SCAN+rVV10 single point (12 atoms, 36 k-points, spin-polarised): 18 s on 4 vCPUs (Intel Xeon 6975P-C).", "r²SCAN+rVV10 relaxation, 2 runs (12 atoms): 20 s (36 k-points, 8 steps) and 37 s (144 k-points, 5 steps) on 4 vCPUs (Intel Xeon).", "r²SCAN+rVV10 single point with band energies, 3 runs (12 atoms, 36 k-points): from 8 s (bands at 38 k-points) to 21 s (bands at 30 k-points) on 4 vCPUs (AMD EPYC), summing to 41 s.", "Together these used 7.7 vCPU-minutes."]}}